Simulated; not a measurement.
{"film": "amorphous In–Zn oxide (In:Zn = 1:1)", "defect": "one H in an oxygen vacancy", "method": "Plane-wave PAW DFT in VASP 6.6.1, with the potentials In_d, Ga_d_GW, Zn, O and H, at 450 eV, in a periodic amorphous cell of about 72 metal atoms, made self-consistent at the one k-point (¼, ¼, ¼). Each run begins with a rough one in PBEsol, which in a charged cell gives a BRMIX warning, as it starts from neutral atoms. Every run is a single point at a structure that r²SCAN relaxed in our DFT code, in a cell that a learned potential had quenched. A defect's structure is a minimum from a search about one site. It needn't be the lowest there, nor its charge the stable one. The cell has one defect for about 100 O, and a uniform background cancels any charge. Its O are matched to the perfect film's by the least movement, which also names any vacant site, and a distance from the defect is from the nearest of that site and its H. r²SCAN and LAK are meta-GGAs, and HSE06 is a screened hybrid. A shift is a core electron's binding energy, as XPS sees it, less its element's mean in the perfect cell. An initial-state shift has no hole, and is that of the depth of r²SCAN's 1s level, for the metals too. A shift with the hole comes from the cost in total energy of taking an electron from one atom's O 1s, In 3d, Ga 2p or Zn 2p shell and out of the cell, while the valence electrons relax, without spin, and the atoms and the other core electrons are held. That cost less the 1s level's depth is set against its mean over eight O, or two atoms of that metal, drawn at random from the perfect cell, and the difference is added to the initial-state shift. A defect's cell is aligned with the perfect one on the levels of the half of the atoms that lie furthest from the defect. The atoms described are any hydroxyl's O, the nearest metal to any H on metal and, where electrons are trapped, the nearby metal or pair of metals whose spheres gain most s electrons in r²SCAN. Beside an H, those must also match the metals that hold the electrons in our DFT code. If that leaves no O or no metal, the most changed one is added, which is that within 4 Å whose 1s level the defect moves most, up or down. In, Ga and Zn count as bonded to O within 2.65, 2.35 and 2.5 Å, and to H within 2.45, 2.2 and 2.25, and H to O within 1.3.", "film's_making": "The film is modelled by 7 cubic, periodic and stoichiometric cells of 162 atoms, with no surface and no hydrogen of their own. A learned potential cooled each from a melt, at 10 K/ps from 1,900 to 700 K, at no pressure. 5 more of this film's cells were dropped for beginning to crystallise. r²SCAN relaxed the cells to zero pressure, though a cube keeps a shear stress of about 1 GPa, and aged them: it put a vacancy (neutral, and +2) or a proton at each O, or a hydride beside each metal atom, relaxed, undid that and relaxed again, and kept any form that was over 0.04 eV lower with no O–O or metal–metal bond. A wider search can still find lower ones. A sputtered or ALD film isn't made so, and its structure may differ.", "known_errors": "An initial-state shift can have the wrong sign beside a defect: in our first 450 or so defects, r²SCAN's hole added 0.4 to 1.0 eV at a hydroxyl, and took 0.3 to 1.0 eV from a metal with trapped electrons, 0.2 ± 0.1 from a hydride's metal and 0.1 ± 0.2 from an O beside a vacancy. Beside a charged defect that was alone, with no free carriers, the shifts would be roughly 0.2 eV higher for each positive charge and lower for each negative one, which can be 100% of them, and that isn't added. The few drawn atoms leave the zero of the shifts with a hole unsure by about 0.04 eV, or 8% of a shift of 0.5 eV. In five defects' cells, a cutoff of 600 eV or four k-points moved r²SCAN's shifts by at most 0.01 eV, or 2% of their mean size. Between gases, such shifts were within about 5% of those of PySCF with all electrons, though each metal had only two or three gases. No larger cell was tried, and no second code has repeated a film.", "lab_check": "Against hydroxyls' measured O 1s shifts in eight crystalline hydroxides and oxyhydroxides, r²SCAN's were 14% (0.16 eV) off on average, mostly too small, which passes our bar of 25%. LAK's and HSE06's were 12% off. In amorphous InGaZnO₄, ZnGa₂O₄ and ZnAl₂O₄, seven separations of O 1s from a metal's line, less the same in that metal's own oxide, were 92% (0.23 eV) off in r²SCAN, which misses that bar, though the sources themselves scatter by 0.1 to 0.3 eV. The shifts of metal–metal bonds in GaSe and InSe had the right sign and were 33% too small, but are too few for a test. No shift at a vacancy or a hydride was checked.", "series": "XPS shifts: single H atoms in oxygen vacancies in amorphous In–Zn oxide (In:Zn = 1:1)", "cell": {"name": "cell 1, site 97", "atoms_with_no_defect": "In36 Zn36 O90", "side_Å": 12.82, "film's_density_g/cm³": 6.32}, "charge": "+1", "hydrogen_is": "H on metal", "metals_about_the_vacant_site_in_the_perfect_film": "In3Zn", "atoms_within_4_Å_of_the_defect_or_described_below,_by_their_numbers_in_this_cell,_xyz_in_Å": "the vacant site: -2.29 1.39 -3.22; H 161: 0.00 0.00 0.00; O 77: -1.98 2.58 -4.16; In 21: -0.26 -1.71 -0.32; O 158: -1.30 0.33 -2.15; In 16: -0.62 0.60 -4.10; In 28: -3.17 -0.61 -2.49; O 151: 1.11 1.93 0.87; O 159: -4.66 0.88 -3.35; In 34: 0.83 1.91 -1.26; In 32: -4.13 2.78 -4.22; Zn 57: -2.01 1.36 -0.63; Zn 51: -1.79 3.87 -2.66; O 115: -2.48 -0.99 -4.51; Zn 37: -0.43 1.68 2.22; O 117: 2.62 0.49 -0.95; O 90: -0.75 -2.38 1.61; O 102: -1.15 3.11 -1.03; O 160: -3.80 0.50 -0.65; O 78: 0.76 2.01 -3.28; O 72: 1.73 -2.72 0.15; O 79: -2.17 2.04 1.27; Zn 71: -1.28 2.78 -5.96; Zn 38: 2.83 -1.41 -0.77; O 140: -2.40 -2.00 -0.97; O 142: -1.09 0.84 -6.22; O 82: -0.34 0.22 3.38; O 80: -3.66 4.53 -3.03; Zn 42: 3.04 1.45 0.85; In 10: -3.19 -0.01 -6.29; Zn 55: -5.34 1.56 -1.40; O 106: -3.70 2.09 6.38; O 81: -0.05 -3.05 -1.99; In 20: -1.81 -1.21 3.13; Zn 43: -3.68 -1.39 0.35; O 92: -3.41 -0.43 1.99", "atoms": [{"line": "O 1s of atom 78", "is": "the most changed O within 4 Å", "neighbours_(and_how_many_O_each_metal_has)": "In at 2.03 Å (5 O), In at 2.07 Å (6 O), In at 2.14 Å (6 O)", "from_the_defect_Å": 3.11, "in_the_perfect_film": "In at 2.13 Å (6 O), In at 2.15 Å (6 O), In at 2.18 Å (5 O), Zn at 2.19 Å (4 O)", "moved_from_there_Å": 0.22, "initial-state_shift_in_r²SCAN_eV": -0.34, "of_which_the_change_from_the_perfect_film_eV": -0.46, "shift_with_the_hole_eV": {"r²SCAN": -0.3, "LAK": -0.29, "HSE06": -0.28}}, {"line": "In 3d of atom 21", "is": "the nearest metal to an H on metal", "neighbours": "O at 2.11, 2.15, 2.26 and 2.28 Å; H at 1.76 Å; nearest metal Zn at 3.00 Å", "from_the_defect_Å": 1.76, "in_the_perfect_film": "O at 2.05, 2.09, 2.15, 2.19 and 2.28 Å; nearest metal Zn at 2.96 Å", "moved_from_there_Å": 0.08, "initial-state_shift_in_r²SCAN_eV": 0.15, "of_which_the_change_from_the_perfect_film_eV": 0.13, "shift_with_the_hole_eV": {"r²SCAN": 0.02, "LAK": -0.01, "HSE06": -0.01}}], "other_atoms_within_4_Å": {"columns": "the atom (and its neighbours), its distance from the defect in Å, its initial-state shift in r²SCAN, and the change in that from the perfect film, in eV", "rows": ["O 77 (In2Zn2, was Zn4) 1.55 0.03 0.11", "O 158 (In2Zn) 1.80 -0.39 -0.35", "In 16 (6 O, was 5 O) 2.04 -0.24 -0.52", "In 28 (6 O) 2.30 -0.13 -0.27", "O 151 (In2Zn2) 2.39 0.37 0.20", "O 159 (In3Zn) 2.43 0.27 0.17", "In 34 (5 O and 1 H, was 6 O) 2.44 0.52 0.50", "In 32 (5 O) 2.51 0.34 0.14", "Zn 57 (4 O) 2.51 0.30 0.20", "Zn 51 (4 O) 2.60 0.02 -0.15", "O 115 (In3Zn) 2.71 0.35 -0.24", "Zn 37 (4 O) 2.81 -0.19 -0.05", "O 117 (In2Zn2) 2.83 0.27 0.04", "O 90 (In3Zn) 2.97 -0.22 -0.22", "O 102 (In2Zn2) 3.02 0.05 0.20", "O 160 (In2Zn3) 3.11 -0.06 -0.10", "O 72 (In3Zn) 3.23 -0.47 -0.11", "O 79 (In2Zn2) 3.23 0.22 0.07", "Zn 71 (4 O, was 5 O) 3.23 0.20 0.11", "Zn 38 (4 O) 3.26 0.02 0.07", "O 140 (In2Zn2) 3.27 -0.14 -0.07", "O 142 (In2Zn2) 3.27 0.24 -0.29", "O 82 (InZn2) 3.40 -0.39 -0.03", "O 80 (In2Zn2, was In2Zn) 3.44 0.02 0.42", "Zn 42 (4 O) 3.47 0.28 0.06", "In 10 (5 O) 3.49 0.13 -0.19", "Zn 55 (5 O) 3.56 -0.16 0.10", "O 106 (In3Zn, was In2Zn2) 3.58 0.10 -0.24", "O 81 (In3Zn) 3.64 0.04 0.08", "In 20 (6 O) 3.81 -0.64 -0.01", "Zn 43 (4 O) 3.95 -0.21 -0.11", "O 92 (In2Zn2) 3.97 -0.47 -0.01"]}, "initial-state_shifts_in_r²SCAN_of_the_cell's_89_O": {"mean_change_from_the_perfect_film_of_the_19_within_4_Å_eV": -0.04, "greatest_eV": {"here": 0.78, "at_the_same_sites_in_the_perfect_film": 0.59}, "number_over_+0.8_eV": {"here": 0, "at_the_same_sites_in_the_perfect_film": 0}}, "rough_addition_to_the_shifts_beside_the_defect_if_it_were_alone,_with_no_background_or_free_carriers,_as_a_point_charge_in_the_film's_calculated_static_permittivity_eV": 0.18, "mean_seconds_for_one_hole_on_16_vCPUs,_with_the_last_two_starting_from_r²SCAN's_orbitals": {"the start in PBEsol": 184, "r²SCAN": 396, "LAK": 391, "HSE06": 1908}, "run_times": ["r²SCAN ground state, with core levels and field gradients, in VASP, 2 runs (162 atoms): 460 to 546 s each on 16 vCPUs (AMD EPYC, Intel Xeon).", "single points with a core hole in r²SCAN, then LAK, then HSE06, in VASP, 2 runs (162 atoms): 2,862 to 2,901 s each on 16 vCPUs (Intel Xeon).", "LAK ground state, with core levels and field gradients, in VASP (162 atoms): 746 s on 16 vCPUs (Intel Xeon).", "HSE06 ground state, with core levels and field gradients, in VASP (162 atoms): 1,862 s on 16 vCPUs (AMD EPYC)."]}